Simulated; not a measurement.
{"formula": "ZrFeIrAl", "space_group": "F-43m", "property": "band gap under pressure", "method": {"name": "r²SCAN, from cells of slightly less and more volume with the shape and atoms relaxed, at 0 K", "program": "dft", "known_error": "In our tests of r²SCAN on nine mostly stiff crystals without moments, the gap's dE/d ln V was on average 1.0 eV from the measured one and its dE/dP 7 meV per GPa, though a soft crystal's error per GPa can be many times that."}, "notes": ["The slopes leave out spin–orbit coupling, which can change them.", "The remaining notes are on the crystal's structure and ground state.", "r²SCAN puts the magnetic metals Cr, Fe and Co too low in energy beside many of their compounds, so one that has been made can seem unstable, most of all where that element is among its competing phases.", "In an intermetallic compound, boride, carbide or silicide of a transition metal, the gap in r²SCAN can be too wide as well as too narrow."], "caution": "Some of these results are doubtful; see the notes after them.", "structure": {"cell": {"a": 6.183}, "sites": [["Zr", "4a", 0, 0, 0], ["Fe", "4c", 0.25, 0.25, 0.25], ["Ir", "4d", 0.75, 0.75, 0.75], ["Al", "4b", 0.5, 0.5, 0.5]], "relaxed_in": "r²SCAN", "starting_structure": "a calculated one from the Open Quantum Materials Database"}, "values": {"gap_slope_with_pressure_meV_per_GPa": 5.0, "gap_slope_with_log_volume_eV": -1.04, "least_direct_gap_slope_with_log_volume_eV": null, "hydrostatic_bulk_modulus_GPa": 206}, "ground_state": {"method": "r²SCAN", "program": "dft", "energy_above_hull_meV_per_atom": 122, "band_gap_eV": 0.57, "band_gap_with_spin_orbit_eV": 0.53, "magnetic_order": "none"}, "notes_on_the_results": {"notes": ["With 2% less and more volume (steps of 0.02 in ln V), and the shape and atoms relaxed, the pressure changes by +4.29 and −3.94 GPa, which is a bulk modulus of 206 GPa.", "The r²SCAN gap changes by +21 meV when squeezed and by −21 meV when stretched, so dE/d ln V is −1.04 eV and dE/dP is 5.0 meV per GPa.", "The least direct gap changes by −15 meV when squeezed and by −23 meV when stretched. Those make no single slope. The squeezed side alone gives a dE/d ln V of 0.73 eV and the stretched side −1.16, and neither counts as a result."]}, "run_times": {"this_property": ["r²SCAN relaxation in a fixed cell, 3 runs (4 atoms, 9×9×9 k-mesh, 1 step): 6 to 7 s each on 4 vCPUs (AMD EPYC), summing to 20 s.", "r²SCAN single point with band energies, 3 runs (4 atoms, 7×7×7 k-mesh, bands at 33 k-points): 5 to 6 s each on 4 vCPUs (AMD EPYC), summing to 17 s.", "Together these used 2.5 vCPU-minutes."]}}